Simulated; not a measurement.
{"film": "amorphous In–Ga–Zn oxide (In:Ga:Zn = 3:1:2)", "defect": "a doubly ionised oxygen vacancy", "series": "Oxygen vacancies in whole cells of amorphous In–Ga–Zn oxides, from film to film", "method": "Plane-wave PAW DFT in our DFT code, at the one k-point (¼, ¼, ¼) and at the film's own fixed lattice. r²SCAN found the structures, with the middle of a smooth cutoff at 330 eV in the searches and then at 540 eV. HSE06, DD-PBE0 and HISS are single points at those structures, at 510 eV. DD-PBE0 has 1/ε∞ = 0.26 of exact exchange, by the film's calculated ε∞, and HISS is a double range-separated hybrid. An even number of electrons was relaxed without spin, and then tested for a lower magnetic state in r²SCAN, but not in the hybrids. \"HSE06, relaxed\" has each structure converged again in HSE06. The search alone was at the k-point (½, ½, ½). A site is named by the metals about its O in the perfect film. A vacancy's site is the O's place that is left over when all O are matched to those by the least movement. The vacancy was relaxed at every O, and again with each near O halfway into it. Further starts came from a learned potential, which relaxed nine hard shakes at every O, and annealed the 16 lowest sites for 16 ps at up to 900 K. The neutral vacancy was relaxed at every O and about the lowest ionised forms, with metals drawn together, but had no anneal of its own, which may raise the level. A neutral form counts only if it keeps its electrons, though one that gives them to the conduction band may lie lower. A minimum or a hop wasn't kept if its atoms that move over 0.5 Å (16 or more, for a neutral form) form a chain across the cell, and so join their own images. A glass can relax for good when it's disturbed. So at low or limiting minima the defect was undone and the film relaxed, and any gain of over 0.05 eV was added back there, and at each minimum that is nearer to that film than to the first. That test can miss a gain, so a low site may still owe some of its depth to one. It can also find a gain that a form hadn't taken, which puts that form too high. A vacancy's O was put back in its own place and in other holes, 24 of them for the lowest sites. Hops between those minima were then tried in rounds, the likeliest to carry the flow first, by nudged elastic bands, and each saddle was converged and relaxed down both sides. It gets the lesser of their gains, and lies no lower than either. A converged elastic band also joins its own ends, at its top, and a low one that failed to was run longer, with twice the images. A band can step over a narrow saddle or a gain, or pass through a minimum or a hop that spans the cell, and so may join its ends too low. A minimum's chain across the cell was counted from the first film. But once the search had ended, up to two refused minima of charge +2 were tested further, if they lay over 0.05 eV under the lowest and had no chain as counted from a film that had relaxed for good. Each was kept if it stayed that low after more tests for a gain, and also after allowing for its change against plain vacancies in a cell four times as large. A gain that those tests found was also added back at any kept minimum that is nearer to its film than to every earlier one. The long-range barrier is the top of the lowest way that was found from a site to its own periodic image, over the cell's lowest site, without the zero-point energy. The diffusivity D is that of one defect in equilibrium on the whole periodic network, as the mean of three axes. The search aims at the lowest way in any direction, so D is often that of one channel, which repeats from cell to cell. Rates are from harmonic transition-state theory with quantum modes and no thermal expansion, times Skodje and Truhlar's tunnelling factor for a parabolic barrier. A prefactor is one saddle's rate divided by exp(−barrier/kT), so it includes the zero-point energy, which the barrier leaves out. Every method's rate has r²SCAN's prefactor, in which any other mode within 15 cm⁻¹ of zero counts as 15. The modes are the whole cell's, at the search's settings. A site's share of the time includes its vibrations' free energy, and a rate from the lowest site counts only for that site's share. Only the sites and saddles that matter most were converged at 540 eV, and have their own hybrids and modes. The rest keep the search's energies, moved as those moved on average, though a hybrid can reorder them by a few tenths of an eV. A linear fit of ours, of the hybrids' energies to interatomic distances, then picked any further minima of charge +2 that a hybrid might put under the lowest, and up to three of those were converged too. One was passed over if it lay in another relaxed film, or if its own or a neighbour's undoing showed a gain in r²SCAN, or by that fit one of over half its depth in a hybrid. No value is the fit's. It also picked saddles to converge, where their assumed heights made a hybrid's way across seem too low or too high. A step's free energy is never taken as lower than that of either end. Where unconverged minima more than halved D in that way, the weightiest were converged too. A missed hop would make D too low, and a missed deeper site too high. A real film also has rarer and deeper sites than one cell, and other defects that trap, so fewer defects should move more slowly there. A formation energy has the Fermi level at the same method's conduction edge, with the atoms at rest, counts O from ½O₂ and H from ½H₂, and has Kumagai and Oba's correction for a charge's images, as the mean over the cell's converged structures at that charge. The level is the Fermi level at which the lowest forms that were found at the two charges tie, wherever they lie in the cell. It's counted from that edge, so one in the gap is negative. D is the vacancy's, as the net flow of O that it carries, and not a tracer's. D at the edge is for the Fermi level at the conduction edge, if the ionised vacancy freely becomes the cell's lowest neutral one, which is assumed not to move. That one's hops would raise it, and a lower neutral form would lower it. It leaves out the charge +1, and the change in vibrations between those two. In, Ga and Zn count as bonded to O within 2.65, 2.35 and 2.5 Å, and to H within 2.45, 2.2 and 2.25. A bond to O is broken or made if it passes that by 0.15 Å on both sides. Each quantity is over those cells that have it. Without the gains that were added back, r²SCAN's mean barrier in the search would be 1.68 eV and not 1.40.", "film's_making": "The film is modelled by 7 cubic, periodic and stoichiometric cells of 168 atoms, with no surface and no hydrogen of their own. A learned potential cooled each from a melt, at 10 K/ps from 1,900 to 700 K, at no pressure. 1 more of this film's cells was dropped for beginning to crystallise. r²SCAN relaxed the cells to zero pressure, though a cube keeps a shear stress of about 1 GPa, and aged them: it put a vacancy (neutral, and +2) or a proton at each O, or a hydride beside each metal atom, relaxed, undid that and relaxed again, and kept any form that was over 0.04 eV lower with no O–O or metal–metal bond. A wider search can still find lower ones. A sputtered or ALD film isn't made so, and its structure may differ.", "known_errors": {"sites": "In six cells of different compositions, r²SCAN's search for the ionised vacancy went on with more starts at every O, about 65% more hops and a longer anneal at 1,000 K, which lowered the lowest site in two, by 0.05 and 0.15 eV (2 and 10% of the long-range barrier). None of those cells was of lowered density. A minimum that is nearer to several relaxed films than to the first takes the greatest of their gains, which may be too much. At the search's own sites every method takes r²SCAN's gain, which the lowest has in about a third of the cells. Some of a site's depth in a hybrid may be a gain of the film's that r²SCAN lacks. The remaining tests were of defects at single sites in such films. Forms in five compositions were relaxed again in cells eight times as large, in r²SCAN at the lower cutoff and with no new search. Some bare vacancies then gave their electrons to the band, and fell by 0.4 to 1.5 eV (30% of r²SCAN's gap or more), so the small cell can hold forms that a film wouldn't. They were all three neutral ones whose filled level lay within 0.3 eV of the conduction edge, three of 13 from there to 0.7, and seven of nine at +1 within 0.6, but none of 13 deeper forms. With electrons kept at the defect, 39 levels moved by 0.05 eV (root mean square; 4% of that gap), and 81 formation energies by 0.06, but 20 others, in which more than five atoms move over 0.5 Å, by 0.18 (15%). At the same structures, 16 r²SCAN levels differed in VASP by 0.04 eV, and 40 formation energies by 0.07 (root mean squares; 3 and 5% of the gap). From each method's conduction edge, 29 levels lay on average 0.57 eV higher in r²SCAN than in the RPA with G₀W₀'s edge, and 0.40 higher in HSE06 (19 and 14% of G₀W₀'s gap). DD-PBE0's and HISS's differed from the RPA's by 2 and 5% of it (root mean squares), though their gaps are 17% wider.", "diffusion": "An ionised vacancy's change fills much of so small a cell, so one cell's figures are rough. In six cells of different compositions, r²SCAN's search went on with more starts at every O, about 65% more hops and a longer anneal at 1,000 K. That found a lower way across in three, by 0.10 to 0.32 eV, and moved the barrier by 0.13 eV (root mean square; 9%) and D at 300 °C by 0.9 of a decade. In 12 cells the lowest site and the two weightiest saddles were converged again in a cell eight times as large, in r²SCAN at the lower cutoff and with no new search. The heights of 19 saddles moved by 0.27 eV (root mean square; 19% of the mean barrier), and by up to 0.8, while 5 didn't converge. None of those cells was of lowered density. A minimum that is nearer to several relaxed films than to the first takes the greatest of their gains, which may be too much. At the search's own sites every method takes r²SCAN's gain, which the lowest has in about a third of the cells. Some of a site's depth in a hybrid may be a gain of the film's that r²SCAN lacks. The remaining tests were of single hops in such films. At the full cutoff and with opposite finite differences, 12 hops' r²SCAN prefactors moved by 0.08 of a decade (root mean square; 20%), but the harmonic approximation itself wasn't tested. At the same structures, 31 r²SCAN barriers differed in VASP by 0.05 eV (root mean square; 6%). Against the RPA at the same structures, 36 barriers of defects with H were on average 12% lower in r²SCAN, and 7 to 8% in HSE06 and DD-PBE0, while HISS's scattered by 12%. For 24 of bare vacancies, the root mean square difference was 5% in HSE06 and DD-PBE0, 10% in r²SCAN and 14% in HISS."}, "lab_check": {"sites": "We found no measured thermodynamic level or formation energy of this defect in an amorphous film, so those and their trends with composition are unchecked. In crystalline ZnO, each method makes the vacancy deep, with no stable +1 charge, as is observed. Its filled level's depth there was 32% (1.0 eV) less than its absorption peak's energy in HSE06, which misses our bar of 0.8 eV, and 9 to 11% less in DD-PBE0 and HISS. With no bar set, 53 neutral vacancies' filled levels in amorphous InGaZnO₄ were compared with the mean optical depths of states in two sorts of transistor, which were put down to vacancies only by comparison with DFT. On average HSE06's were 17 and 31% too shallow, DD-PBE0's 36 and 13% too deep, and HISS's within 15%. HSE06's gap of amorphous InGaZnO₄ is 21% under measured ones, and DD-PBE0's and HISS's are 8 to 9% over.", "diffusion": "We found no measured barrier or rate that is known to be this defect's, so these values are unchecked. Models of films' anneals and transistors' drift that were built on like calculations have missed their tests against measurements."}, "density_g/cm³": 6.19, "cells": 7, "the level (+2/0) between a cell's lowest forms, from the conduction edge, in eV": {"cells": 7, "mean": {"r²SCAN": 0.58, "HSE06": 0.43, "DD-PBE0": 0.09, "HISS": 0.15, "HSE06, relaxed": 0.39}, "standard_deviation": {"r²SCAN": 0.18, "HSE06": 0.17, "DD-PBE0": 0.17, "HISS": 0.19, "HSE06, relaxed": 0.17}, "least": {"r²SCAN": 0.38, "HSE06": 0.25, "DD-PBE0": -0.08, "HISS": -0.01, "HSE06, relaxed": 0.23}, "most": {"r²SCAN": 0.87, "HSE06": 0.66, "DD-PBE0": 0.34, "HISS": 0.47, "HSE06, relaxed": 0.63}, "note": "In 1 of those cells it rests on a trap that is shallow in r²SCAN, and half or more of such forms ionised in a larger cell."}, "a cell's lowest formation energy at charge +2, with the Fermi level at the conduction edge, in eV": {"cells": 7, "mean": {"r²SCAN": 1.43, "HSE06": 1.49, "DD-PBE0": 2.18, "HISS": 2.39, "HSE06, relaxed": 1.56}, "standard_deviation": {"r²SCAN": 0.25, "HSE06": 0.27, "DD-PBE0": 0.28, "HISS": 0.34, "HSE06, relaxed": 0.25}, "least": {"r²SCAN": 0.95, "HSE06": 1.12, "DD-PBE0": 1.82, "HISS": 2.02, "HSE06, relaxed": 1.17}, "most": {"r²SCAN": 1.68, "HSE06": 1.9, "DD-PBE0": 2.59, "HISS": 2.85, "HSE06, relaxed": 1.91}}, "a cell's lowest formation energy at charge 0, with the Fermi level at the conduction edge, in eV": {"cells": 7, "mean": {"r²SCAN": 2.58, "HSE06": 2.34, "DD-PBE0": 2.37, "HISS": 2.69, "HSE06, relaxed": 2.34}, "standard_deviation": {"r²SCAN": 0.25, "HSE06": 0.27, "DD-PBE0": 0.27, "HISS": 0.32, "HSE06, relaxed": 0.27}, "least": {"r²SCAN": 2.14}, "most": {"r²SCAN": 2.97, "HSE06": 2.68, "DD-PBE0": 2.7, "HISS": 2.98, "HSE06, relaxed": 2.71}}, "the long-range barrier at charge +2, in eV": {"cells": 7, "mean": {"r²SCAN": 1.39, "HSE06": 1.47, "DD-PBE0": 1.48, "HISS": 1.61, "HSE06, relaxed": 1.48}, "standard_deviation": {"r²SCAN": 0.15, "HSE06": 0.23, "DD-PBE0": 0.24, "HISS": 0.31, "HSE06, relaxed": 0.22}, "least": {"r²SCAN": 1.07, "HSE06": 1.05, "DD-PBE0": 1.07, "HISS": 1.23, "HSE06, relaxed": 1.09}, "most": {"r²SCAN": 1.53, "HSE06": 1.76, "DD-PBE0": 1.78, "HISS": 2.02, "HSE06, relaxed": 1.75}}, "D's activation energy from 100 to 400 °C, in eV": {"cells": 7, "mean": {"r²SCAN": 1.38, "HSE06": 1.44, "DD-PBE0": 1.45, "HISS": 1.6, "HSE06, relaxed": 1.45}, "standard_deviation": {"r²SCAN": 0.18, "HSE06": 0.25, "DD-PBE0": 0.25, "HISS": 0.31, "HSE06, relaxed": 0.23}, "least": {"r²SCAN": 1.01, "HSE06": 1.0, "DD-PBE0": 1.03, "HISS": 1.26, "HSE06, relaxed": 1.06}, "most": {"r²SCAN": 1.51, "HSE06": 1.78, "DD-PBE0": 1.8, "HISS": 2.02, "HSE06, relaxed": 1.77}}, "the formation energy at charge +2 at the top of the lowest way of hops across a cell, with the Fermi level at the conduction edge, in eV": {"cells": 7, "mean": {"r²SCAN": 2.82, "HSE06": 2.96, "DD-PBE0": 3.66, "HISS": 4.0, "HSE06, relaxed": 3.03}, "standard_deviation": {"r²SCAN": 0.22, "HSE06": 0.25, "DD-PBE0": 0.25, "HISS": 0.26, "HSE06, relaxed": 0.25}, "least": {"r²SCAN": 2.37, "HSE06": 2.46, "DD-PBE0": 3.17, "HISS": 3.53, "HSE06, relaxed": 2.52}, "most": {"r²SCAN": 3.0, "HSE06": 3.23, "DD-PBE0": 3.95, "HISS": 4.26, "HSE06, relaxed": 3.29}}, "log10 of D, in cm²/s, at 100 °C": {"cells": 7, "mean": {"r²SCAN": -20.0, "HSE06": -20.7, "DD-PBE0": -20.9, "HISS": -22.4, "HSE06, relaxed": -20.8}, "standard_deviation": {"r²SCAN": 2.6, "HSE06": 3.0, "DD-PBE0": 3.0, "HISS": 3.8, "HSE06, relaxed": 2.9}}, "log10 of D, in cm²/s, at 200 °C": {"cells": 7, "mean": {"r²SCAN": -16.0, "HSE06": -16.6, "DD-PBE0": -16.7, "HISS": -17.8, "HSE06, relaxed": -16.6}, "standard_deviation": {"r²SCAN": 2.1, "HSE06": 2.3, "DD-PBE0": 2.3, "HISS": 3.0, "HSE06, relaxed": 2.2}}, "log10 of D, in cm²/s, at 300 °C": {"cells": 7, "mean": {"r²SCAN": -13.5, "HSE06": -13.9, "DD-PBE0": -14.0, "HISS": -14.9, "HSE06, relaxed": -13.9}, "standard_deviation": {"r²SCAN": 1.8, "HSE06": 1.9, "DD-PBE0": 1.9, "HISS": 2.4, "HSE06, relaxed": 1.8}}, "log10 of D, in cm²/s, at 400 °C": {"cells": 7, "mean": {"r²SCAN": -11.7, "HSE06": -12.0, "DD-PBE0": -12.1, "HISS": -12.8, "HSE06, relaxed": -12.0}, "standard_deviation": {"r²SCAN": 1.6, "HSE06": 1.6, "DD-PBE0": 1.6, "HISS": 2.0, "HSE06, relaxed": 1.5}}, "log10 of D at the edge, in cm²/s, at 100 °C": {"cells": 7, "mean": {"r²SCAN": -20.0, "HSE06": -20.7, "DD-PBE0": -21.4, "HISS": -22.5, "HSE06, relaxed": -20.8}, "standard_deviation": {"r²SCAN": 2.6, "HSE06": 3.0, "DD-PBE0": 2.8, "HISS": 3.8, "HSE06, relaxed": 2.9}}, "log10 of D at the edge, in cm²/s, at 200 °C": {"cells": 7, "mean": {"r²SCAN": -16.0, "HSE06": -16.6, "DD-PBE0": -17.1, "HISS": -17.9, "HSE06, relaxed": -16.6}, "standard_deviation": {"r²SCAN": 2.1, "HSE06": 2.3, "DD-PBE0": 2.2, "HISS": 3.0, "HSE06, relaxed": 2.2}}, "log10 of D at the edge, in cm²/s, at 300 °C": {"cells": 7, "mean": {"r²SCAN": -13.5, "HSE06": -13.9, "HISS": -15.0, "HSE06, relaxed": -13.9}, "standard_deviation": {"r²SCAN": 1.8, "HSE06": 1.9, "DD-PBE0": 1.8, "HISS": 2.4, "HSE06, relaxed": 1.8}}, "log10 of D at the edge, in cm²/s, at 400 °C": {"cells": 7, "mean": {"r²SCAN": -11.7, "HSE06": -12.0, "DD-PBE0": -12.4, "HISS": -12.9, "HSE06, relaxed": -12.0}, "standard_deviation": {"r²SCAN": 1.6, "HSE06": 1.6, "DD-PBE0": 1.5, "HISS": 2.0, "HSE06, relaxed": 1.5}}, "r²SCAN's_energy_at_charge_+2_after_a_plain_relaxation,_over_its_cell's_mean,_by_the_metals_about_the_O_eV": {"InGa2Zn": "-0.47, with a standard deviation of 0.61 over 10 sites", "InZn3": "-0.19, with a standard deviation of 0.57 over 25 sites", "In2Zn": "-0.11, with a standard deviation of 0.66 over 42 sites", "In3": "-0.10, with a standard deviation of 0.45 over 38 sites", "InGaZn2": "-0.06, with a standard deviation of 0.85 over 47 sites", "In3Zn": "-0.06, with a standard deviation of 0.54 over 120 sites", "In2GaZn": "-0.06, with a standard deviation of 0.64 over 49 sites", "In3Ga": "-0.03, with a standard deviation of 0.56 over 33 sites", "In2Zn2": "0.01, with a standard deviation of 0.61 over 74 sites", "InZn2": "0.06, with a standard deviation of 0.56 over 13 sites", "InGaZn": "0.08, with a standard deviation of 0.71 over 53 sites", "Ga2Zn": "0.10, with a standard deviation of 0.70 over 9 sites", "In4": "0.14, with a standard deviation of 0.55 over 40 sites", "In2Ga": "0.16, with a standard deviation of 0.67 over 61 sites", "GaZn3": "0.21, with a standard deviation of 0.94 over 14 sites", "InGa2": "0.31, with a standard deviation of 0.69 over 14 sites"}}